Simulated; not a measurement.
{"formula": "BaCu(SeO3)2", "space_group": "P2_1/c", "property": "effective masses", "method": {"name": "r²SCAN without spin–orbit coupling or phonons, as the bare bands' conductivity masses, averaged over each edge's carriers at 300 K", "program": "The DFT code and BoltzTraP2 26.3.1"}, "notes": ["A carrier's mass is the harmonic mean over directions.", "The distance to the next band is the least at one k-point, among the states within 0.1 eV of the edge.", "A density-of-states mass is that of one band with both spins which would hold as many carriers.", "The moments are held in their order, which a real crystal may have lost at 300 K. Another order, even of nearly the same energy, can halve or double a heavy mass.", "Values are capped at 50 mₑ. A heavier mass is only rough, and the interpolation's noise can make it far too light.", "Coordinates of k are in the reciprocal axes of the conventional cell.", "The remaining notes are on the crystal's structure and ground state.", "A real form can lie above another if it is made at high pressure or temperature. DFT can also misrank two forms, as r²SCAN puts rutile above anatase, and hcp Co above bcc.", "r²SCAN binds monovalent Cu in oxides too weakly against divalent Cu and the metal, by about 0.1 eV for each Cu atom in our test against measurement. So it makes Cu₂O unstable against CuO and Cu, though the real one is stable.", "r²SCAN can choose the wrong magnetic order, or give one to a crystal that really has none."], "caution": "Some of these results are doubtful; see the notes after them.", "structure": {"cell": {"a": 5.301, "b": 13.246, "c": 8.914, "beta": 89.95}, "sites": [["Ba", "4e", 0.2295, 0.201, 0.3089], ["Cu", "4e", 0.2265, 0.6332, 0.9011], ["Se", "4e", 0.2656, 0.6381, 0.5357], ["Se", "4e", 0.3118, 0.0091, 0.7096], ["O", "4e", 0.0849, 0.7294, 0.4515], ["O", "4e", 0.2055, 0.593, 0.1096], ["O", "4e", 0.2162, 0.1148, 0.6232], ["O", "4e", 0.2842, 0.6953, 0.7088], ["O", "4e", 0.3705, 0.5048, 0.8306], ["O", "4e", 0.4431, 0.1607, 0.0287]], "relaxed_in": "r²SCAN", "starting_structure": "a calculated one from the Materials Project"}, "values": {"electron_mass_mₑ": 34, "electron_masses_by_direction_mₑ": {"at 2° from the normal to the ab plane": 25, "along b": 29, "at 2° from a": "over 50"}, "electron_density_of_states_mass_mₑ": 13, "effective_density_of_conduction_states_at_300_K_per_cm3": 1.1e+21, "conduction_bottom_at": "near k = (0.38, 0.06, −0.21)", "distance_to_the_next_conduction_band_of_its_spin_eV": 0.0, "distance_to_the_conduction_bottom_of_the_other_spin_eV": 2.37, "hole_mass_mₑ": 8.3, "hole_masses_by_direction_mₑ": {"along b": 5.2, "at 14° from the normal to the ab plane": 8.3, "at 14° from a": 21}, "hole_density_of_states_mass_mₑ": 6.1, "effective_density_of_valence_states_at_300_K_per_cm3": 3.8e+20, "valence_top_at": "zone-boundary point k = (0.5, 0, 0)", "distance_to_the_next_valence_band_of_its_spin_eV": 0.0, "distance_to_the_valence_top_of_the_other_spin_eV": 0.13}, "ground_state": {"method": "r²SCAN", "program": "dft", "energy_above_hull_meV_per_atom": 6, "magnetic_order": "ferromagnetic", "kind_of_order_is_decided_in_this_method": false}, "notes_on_the_results": {"notes": ["Electrons, whose edge lies at a point near k = (0.38, 0.06, −0.21): 24.9 mₑ at 2° from the normal to the ab plane, 29.3 along b and 71 at 2° from a, with a harmonic mean of 33.9. Their density-of-states mass, that of one band with both spins which would hold as many carriers as all their valleys do, is 12.6 mₑ. At the edge's own wavevector, the next band of its spin lies 0.06 eV higher. Among the states within 0.1 eV of the edge, that vertical distance falls to zero. The other spin's edge lies about 2.37 eV higher.", "HSE06 puts the conduction bottom at zone-boundary point k = (0.5, 0.5, 0), so the electrons' masses may differ from these.", "The gap of these bands, 1.53 eV, is well under HSE06's, 3.50, but HSE06 can overstate the gaps of such compounds, so either may be the nearer.", "A check of the slopes at some points suggests that the interpolation makes the holes about 11% too heavy.", "The remaining notes are on the crystal's structure and ground state.", "The crystal lies 6 meV per atom above another structure of this formula, a measured one (COD 1529833) in space group C2/c.", "The magnetic order is undecided, since the lowest states are too close to rank with confidence.", "Without a U, the gap in r²SCAN of a compound with moments on an open d shell can be several times too narrow."], "on_the_method": {"known_error": "We have no test on magnets or on bands as narrow as its electrons' and holes', whose masses depend strongly on the functional, and whose real carriers often hop as small polarons."}}, "run_times": {"this_property": ["r²SCAN single point with band energies, 9 runs (40 atoms, 72 k-points, spin-polarised): from 38 s (bands at 1 k-point) to 2.6 min (bands at 201 k-points) on 16 vCPUs (AMD EPYC), summing to 17 min.", "BoltzTraP2, band interpolation and Boltzmann transport (40 atoms, 12 bands, 324 irreducible k-points): 17 s on 4 vCPUs (AMD EPYC).", "Together these used 4.4 vCPU-hours."]}}